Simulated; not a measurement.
{"formula": "IrGe", "space_group": "Pnma", "property": "lattice thermal conductivity", "of": {"temperature_K": 600}, "method": {"name": "the phonons' Boltzmann equation with three-phonon, four-phonon and isotope scattering but none by electrons, and wave-like tunnelling between branches, on forces from r²SCAN", "program": "The DFT code, phono3py 4.13 and FourPhonon 1.3, with our own scripts for the force constants", "known_error": "In our test on six metals, against the lattice's part in published calculations that have the electrons' scattering, three came within 15% and three were about 2 to 4 times too high, and four carbides and nitrides that we checked for their high values were 4 to 9 times too high."}, "notes": ["The conductivity is a mean over directions, for the perfect lattice as it is at 0 K, whether or not that survives to this temperature.", "The force constants were fitted to the forces in 140 randomly displaced supercells, without the long-range forces of Born charges, which need a gap.", "In r²SCAN the crystal has no gap, or one of under 0.1 eV. Heat that electrons carry, which is most of a good metal's, is left out, and so is their scattering of phonons. In our test, InAs, InSb and black phosphorus, whose calculated gaps are under 0.1 eV, came within 13% of their measured conductivities. Cu, TiC and θ-TaN came within 15% of the lattice's part in published calculations that have that scattering, but W was 4 times as high. Al was about 2 to 3.5 times as high as published even without it.", "The strongest bonds set the cubic forces' share, which says little of a loosely held atom.", "The carriers' medians are weighted by the heat that each mode carries, and that of the free path needn't be the product of the other two. These medians follow whichever modes still carry the heat, so more scattering can raise them.", "The carriers' speed along a direction is only its part that way, and the figures that name no direction are of the mean.", "Branches are counted from the lowest at each wavevector.", "The phonons' mesh has 1,215 wavevectors, and a listed mode's share of the heat is that of all its equivalent wavevectors together. The modes nearest Γ also stand for the longer waves that the mesh misses, so their shares, and those of the lowest frequencies, depend on the mesh.", "Tunnelling between branches is in the conductivity, and is left out of the shares of the heat and of the medians. Tunnelling isn't calculated again for any figure in grains, with one isotope or without four-phonon scattering.", "The grains' walls are taken to scatter every phonon.", "The heat capacity and the diffusivity too are the vibrations' alone.", "The supercells' electrons are smeared by 0.2 eV, which weakens any anomaly that comes from the Fermi surface.", "Wavevectors q are in the reciprocal axes of the conventional cell.", "The values leave out spin–orbit coupling."], "caution": "Some of these results are doubtful; see the notes after them.", "values": {"conductivity_W_per_m_K": 2.1, "conductivity_by_axis_W_per_m_K": {"a": 2.7, "b": 1.4, "c": 2.2}, "isotopically_pure_conductivity_W_per_m_K": 2.1, "conductivity_in_100_nm_grains_W_per_m_K": 1.6, "lattice_thermal_diffusivity_mm2_per_s": 0.8, "isochoric_heat_capacity_MJ_per_m3_K": 2.62, "heat_carriers": {"median_free_path_nm": 13, "median_speed_km_per_s": 2.2, "median_lifetime_ps": 5.3, "percent_of_heat_capacity_that_carries_half_the_heat": 0.87}, "heat_carriers_along_the_best_direction": {"median_speed_km_per_s": 1.9, "median_lifetime_ps": 3.8, "percent_of_heat_capacity_that_carries_half_the_heat": 0.66}, "heat_carriers_along_the_worst_direction": {"median_speed_km_per_s": 1.4, "median_lifetime_ps": 4.0, "percent_of_heat_capacity_that_carries_half_the_heat": 0.55}, "frequency_below_which_heat_is_carried_cm-1": {"50%": 46, "90%": 119}, "percent_of_heat_by_frequency_cm-1": {"0 to 20": 8, "20 to 40": 33, "40 to 60": 26, "60 to 80": 13, "80 to 100": 5, "100 to 120": 5, "120 to 140": 4, "140 to 160": 2, "over 160": 4}, "percent_of_heat_by_branch": {"1": 25, "2": 22, "3": 28, "4": 6, "5": 2, "6": 1, "7 to 24": 16}, "modes_that_carry_the_most_heat": [{"branch": 3, "at": "q = (1/9, 0, 0)", "equivalent_wavevectors": 2, "frequency_cm-1": 35, "speed_km_per_s": 5.2, "lifetime_ps": 31, "percent_of_heat": 4.8}, {"branch": 3, "at": "q = (0, 0, 1/9)", "equivalent_wavevectors": 2, "frequency_cm-1": 26, "speed_km_per_s": 4.3, "lifetime_ps": 45, "percent_of_heat": 4.1}, {"branch": 3, "at": "q = (0, 1/15, 1/9)", "equivalent_wavevectors": 4, "frequency_cm-1": 37, "speed_km_per_s": 4.1, "lifetime_ps": 19, "percent_of_heat": 2.9}, {"branch": 1, "at": "q = (0, 0, 1/9)", "equivalent_wavevectors": 2, "frequency_cm-1": 13, "speed_km_per_s": 2.3, "lifetime_ps": 110, "percent_of_heat": 2.8}, {"branch": 3, "at": "q = (1/9, 0, 1/9)", "equivalent_wavevectors": 4, "frequency_cm-1": 42, "speed_km_per_s": 4.7, "lifetime_ps": 13, "percent_of_heat": 2.6}, {"branch": 2, "at": "q = (1/9, 0, 1/9)", "equivalent_wavevectors": 4, "frequency_cm-1": 23, "speed_km_per_s": 2.5, "lifetime_ps": 35, "percent_of_heat": 2.0}, {"branch": 3, "at": "q = (1/9, 1/15, 1/9)", "equivalent_wavevectors": 8, "frequency_cm-1": 50, "speed_km_per_s": 4.4, "lifetime_ps": 6.2, "percent_of_heat": 1.9}, {"branch": 2, "at": "q = (1/9, 1/15, 1/9)", "equivalent_wavevectors": 8, "frequency_cm-1": 27, "speed_km_per_s": 2.4, "lifetime_ps": 20, "percent_of_heat": 1.9}], "heat_capacity_weighted_anharmonic_linewidth_percent_of_frequency": 5.5, "cubic_forces_at_classical_thermal_displacements_percent_of_harmonic": 27, "four_phonon_percent_of_heat_carrying_phonons_scattering": 10, "tunnelling_percent_of_conductivity": 8}, "structure": {"cell": {"a": 5.573, "b": 3.562, "c": 6.294}, "sites": [["Ir", "4c", 0.0014, 0.25, 0.2093], ["Ge", "4c", 0.193, 0.25, 0.5772]], "relaxed_in": "r²SCAN", "starting_structure": "a measured one from the Crystallography Open Database"}, "ground_state": {"method": "r²SCAN", "program": "dft", "energy_above_hull_meV_per_atom": 0, "magnetic_order": "none"}, "notes_on_the_results": {"notes": ["The conductivity would be 11% higher without four-phonon scattering, and unchanged in the relaxation-time approximation.", "Our own correction for the longest sound waves, which phono3py's mesh samples poorly, gives 12% of the conductivity.", "At 600 K its phonons are strongly damped. Heat then also shifts their frequencies, which is left out, and can change the value by a third or more.", "A separate calculation of its harmonic spectrum, by frozen waves, found no imaginary mode at its own wavevectors.", "The remaining notes are on the crystal's structure and ground state.", "Learned potentials relaxed some other structures of this formula and put them higher, and DFT didn't calculate them, so one may still be lower."]}, "run_times": {"this_property": ["Drawing of randomly displaced supercells: 1 s on 4 vCPUs (AMD EPYC).", "r²SCAN single point, 144 runs: from 11 s (24 atoms, 42 k-points) to 2.0 min (40 atoms, 42 k-points) on 16 vCPUs, summing to 82 min.", "phono3py and FourPhonon, phonon Boltzmann transport with three-phonon scattering and randomly sampled four-phonon processes, after a fit of force constants to given forces (8 atoms, 1,215 three-phonon q-points): 3.6 min on 16 vCPUs (AMD EPYC).", "Together these used 23 vCPU-hours."]}}